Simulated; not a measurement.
{"formula": "LaMgCu17", "space_group": "R3m", "property": "plasma frequency and Fermi velocity", "method": {"name": "r²SCAN", "program": "The DFT code and BoltzTraP2 26.3.1", "known_error": "In our tests on 28 metals, its plasma frequencies missed the measured ones by 13% in the median and were mostly too high, most of all in the magnets Fe and FeSn, at 1.7 and 2.6 times the measured."}, "notes": ["BoltzTraP2 interpolated the bands from 1794 irreducible k-points. The sums over the Fermi surface are at 300 K, without spin–orbit coupling. The plasma frequency is Drude's, unscreened. All electrons are taken to have one mean free path λ, which isn't calculated. Correlations that make electrons heavier are left out."], "structure": {"cell": {"a": 8.456, "c": 12.345}, "sites": [["La", "3a", 0, 0, 0.0014], ["Mg", "3a", 0, 0, 0.3188], ["Cu", "3a", 0, 0, 0.5557], ["Cu", "3a", 0, 0, 0.7504], ["Cu", "9b", 0.1674, 0.8326, 0.4921], ["Cu", "9b", 0.1687, 0.8313, 0.8372], ["Cu", "9b", 0.1715, 0.8285, 0.1451], ["Cu", "18c", 0.0397, 0.3688, 0.3244]], "relaxed_in": "r²SCAN", "starting_structure": "a calculated one from the Alexandria database"}, "values": {"plasma_frequency_eV": 4.39, "rms_fermi_velocity_1e5_m_per_s": 5.61, "resistivity_times_mean_free_path_1e-16_ohm_m2": 15.4, "lowest_plasma_frequency_eV": 4.14, "highest_plasma_frequency_eV": 4.85, "resistivity_times_mean_free_path_along_best_axis_1e-16_ohm_m2": 12.9, "resistivity_times_mean_free_path_along_worst_axis_1e-16_ohm_m2": 17.0}, "ground_state": {"method": "r²SCAN", "program": "dft", "energy_above_hull_meV_per_atom": 50, "magnetic_order": "none"}, "notes_on_the_results": {"notes": ["The plasma frequency is 4.14 eV in the ab plane and 4.85 along c, with a root mean square of 4.39. On their own k-mesh, these sums have 0.31 states per eV and atom at the Fermi level.", "The resistivity times λ is 17.0 × 10⁻¹⁶ Ω m² in the ab plane and 12.9 along c, with a harmonic mean of 15.4."]}, "run_times": {"this_property": ["r²SCAN single point with band energies, 13 runs (19 atoms, 6×6×6 k-mesh): from 38 s (bands at 50 k-points) to 2.8 min (bands at 320 k-points) on 16 vCPUs, summing to 25 min.", "BoltzTraP2, band interpolation and Boltzmann transport, 5 runs (19 atoms, 7 bands): from 4 s (50 irreducible k-points) to 24 s (1,794 irreducible k-points) on 4 vCPUs (AMD EPYC), summing to 50 s.", "Together these used 6.6 vCPU-hours."]}}